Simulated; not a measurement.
{"formula": "CdIn2GeN4", "space_group": "I-42m", "property": "band gap", "method": {"name": "HSE06, without phonons or spin–orbit coupling, but for the values that name the coupling", "program": "dft", "known_error": "In our tests on 150 semiconductors to which it gave 1 to 4 eV, HSE06 missed the measured gap by 0.3 eV on average, and was up to about 1 eV too narrow in ionic ones."}, "structure": {"cell": {"a": 4.97, "c": 9.271}, "sites": [["Cd", "2a", 0, 0, 0], ["In", "4d", 0, 0.5, 0.25], ["Ge", "2b", 0, 0, 0.5], ["N", "8i", 0.2158, 0.2158, 0.3821]], "relaxed_in": "r²SCAN", "starting_structure": "a calculated one from the Alexandria database"}, "values": {"band_gap_eV": 1.15, "gap_type": "direct", "valence_top_at": "Γ", "conduction_bottom_at": "Γ", "least_direct_gap_eV": 1.15, "band_gap_with_spin_orbit_eV": 1.15}, "ground_state": {"method": "r²SCAN", "program": "dft", "energy_above_hull_meV_per_atom": 13, "band_gap_eV": 0.45, "magnetic_order": "none"}, "notes_on_the_results": {"notes": ["Spin–orbit coupling doesn't change the gap in r²SCAN on this structure, and so is taken not to change HSE06's."]}, "run_times": {"this_property": ["HSE06 single point with band energies (8 atoms, 147 k-points, bands at 3 k-points): 24 s on 16 vCPUs (AMD EPYC).", "r²SCAN+SOC single point with band energies (8 atoms, 128 k-points, with a search for the band edges over many further k-points): 11 s on 16 vCPUs (AMD EPYC).", "Together these used 9.3 vCPU-minutes.", "Of these, the runs added for a study of the band edges with spin–orbit coupling (methods run: r²SCAN+SOC) used 2.9 vCPU-minutes.", "A calculation may also rest on runs that weren't added for it."]}}